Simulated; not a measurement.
{"formula": "Rb3UNp2Se6", "space_group": "C2/m", "property": "Bader charges", "method": {"name": "r²SCAN+rVV10, with Bader's analysis of the density", "program": "our DFT code", "known_error": "In our tests on over 100 crystals, our DFT code's and VASP's mean charges of an element differed by 0.01 e in the median, and by about 0.3 e at most, in perchlorates, where our DFT code's match a calculation with all the electrons."}, "notes": ["A Bader charge is not an oxidation state: in a salt it's usually smaller, and in an alloy it also counts how the atoms share the space.", "Our own script averages the atoms' charges, and gives any maximum of the density on a bond between two like atoms of a non-metal or metalloid to those atoms.", "The values leave out spin–orbit coupling.", "The remaining notes are on the crystal's structure and ground state.", "A partly filled 5f shell has several states in r²SCAN, and a calculation can end in one that is up to 0.1 eV per atom above the lowest, with another gap and another ranking of the magnetic orders.", "The ground state's moments on uranium and neptunium are the spins alone, without the orbital moments that spin–orbit coupling brings. The real moments on uranium and neptunium, and their order, may be quite different, or they may vanish.", "r²SCAN puts the filled 5f levels of uranium and neptunium too high and the empty ones too low, so the real gap may be much wider than r²SCAN's.", "With spin–orbit coupling a gap in r²SCAN+rVV10 is usually too narrow, so it needn't be nearer the real one than the gap without.", "r²SCAN+rVV10 can choose the wrong magnetic order, or give one to a crystal that really has none."], "structure": {"cell": {"a": 7.486, "b": 12.953, "c": 8.299, "beta": 107.41}, "sites": [["Rb", "2a", 0, 0, 0], ["Rb", "4g", 0, 0.333, 0], ["U", "2d", 0, 0.5, 0.5], ["Np", "4h", 0, 0.1669, 0.5], ["Se", "4i", 0.2354, 0, 0.7023], ["Se", "8j", 0.2339, 0.3333, 0.7022]], "relaxed_in": "r²SCAN+rVV10", "starting_structure": "a calculated one from the Alexandria database"}, "values": {"mean_charges_e": {"Rb": 0.79, "U": 1.86, "Np": 1.78, "Se": -1.3}, "mean_basin_volumes_Å3": {"Rb": 28.6, "U": 22.9, "Np": 22.6, "Se": 38.3}}, "ground_state": {"method": "r²SCAN+rVV10", "program": "our DFT code", "energy_above_hull_meV_per_atom": 0, "magnetic_order": "ferromagnetic"}, "run_times": {"this_property": ["Our DFT code, r²SCAN+rVV10 single point with Bader charges (12 atoms, 128 k-points, spin-polarised): 3.2 min on 16 vCPUs (Intel Xeon)."]}}